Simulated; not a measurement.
{"material": "amorphous SiO₂/largely crystalline HfO₂ with an oxide layer of 75% Ti and 25% Ce", "family": "dipole layers between amorphous silica and largely crystalline hafnia", "design": {"dopant": "Ti", "codopant": "Ce", "share": 25}, "added_cations_1e14_per_cm2": {"Ce": 1.81, "Ti": 5.44}, "method": "Learned potentials made this structure. NEP89 quenched the two films, and PET-MAD relaxed them, and then, with every mass set to 25 u, melted the middle of the stack at 5000 K, held it at 3200 K for 4.5 ps, cooled it to 1400 K in 9 ps and then to 100 K, and relaxed it. r²SCAN at 500 eV (PAW, Γ point, dipole correction) then relaxed it for up to 12 steps, towards 0.12 eV/Å. Atoms tagged 0 stayed where the potentials put them, and those tagged 2 moved as one body. The undoped stacks' and crystalline oxides' values were calculated beforehand in the DFT code, with the same PAW files. A threshold shift is the vacuum step of a blank, which is the same stack with a layer of HfO₂, less this stack's.", "check_against_measurements": "This method missed its check: for six elements, differences between mean shifts were 0.32 V off, where 0.25 was allowed and predicting no change gives 0.44. That supports a large change's direction, and not its size. The other quantities are unchecked. No measured shift was compared for Ce. Measured with Ti alone, in other stacks: about +0.25 V for 1 nm of its oxide (Maeng et al., Applied Physics Letters 96, 082905, 2010).", "limits": "There is no silicon channel, gate metal or fixed charge, and the layer was put at the interface by hand. The potentials have no explicit long-range electrostatics. PET-MAD's energies favour large dipoles more than r²SCAN's do, so it probably exaggerates differences between layers. The slab's free faces can set its gap. The melt's height is fixed by an assumed volume for each oxide, which the added thickness mostly repeats.", "note": "This is one small glass. Its step scatters from glass to glass by 0.6 to 1.2 V, depending on the layer, so only the mean of many is a prediction. A state's shares are as the DFT code divides it among the atoms, and another division would give other shares.", "zero_of_the_shifts": "The blank only adds HfO₂ to HfO₂, which should shift nothing, yet its vacuum step lies 0.26 ± 0.05 V from that of the stack with no layer, for an unknown cause. So the zero of these shifts is unsure by about that much, and those from the blank were mostly more negative than the measured ones.", "threshold_shift_of_all_cells_V": {"mean": -0.278, "standard_error": 0.061, "cells": 122, "mean_from_the_stack_with_no_layer": -0.015}, "r2SCAN": {"vacuum_step_hafnia_less_silica_eV": -0.878, "slab_gap_eV": 0.821, "highest_filled_state_shares": {"Si": 0.0, "O": 0.96, "Hf": 0.04, "Ti": 0.0, "Ce": 0.0}, "lowest_empty_state_shares": {"Si": 0.0, "O": 0.03, "Hf": 0.0, "Ti": 0.0, "Ce": 0.97}, "threshold_shift_V": -0.518, "largest_force_left_eV_per_angstrom": 0.149, "dopants": {"Ce": {"effective_coordination_number": 4.7, "oxygen_bond_angstrom": 2.217, "share_of_its_oxygens_on_Si": 0.6, "share_of_its_oxygens_on_Hf": 0.4}, "Ti": {"effective_coordination_number": 4.25, "oxygen_bond_angstrom": 1.873, "share_of_its_oxygens_on_Si": 0.2, "share_of_its_oxygens_on_Hf": 0.76}}, "Si_O_Si_bridges": 42, "oxygens_on_one_Si": 12, "O_O_bonds": 0}, "structure_from_the_learned_potentials": {"cell_angstrom": [10.5, 10.5, 29.0], "elements": "Si O O Si O O O O O O O O O O Si O O O O Si O Si O Si O O O Si O O Si O Si Si O O O O O Si O O Si Si Si Si Si O O O O O O Si Si O O O Si Si Si Si O O O O O O Si Si O O O O Hf O O Hf Hf O O Hf O O O O O Hf Hf O O Hf Hf O O Hf O O O O O Hf O O O Hf Hf Hf O O Hf O O O Hf O O O O O O O O Hf O Hf Hf Hf Hf O O O O O O O O Hf Hf Hf Hf O O O O Ti Ce Ce O O O O Ti O Ti O O O Ti O O O O O O Ti Ti O", "tags": "100111110011010010000000101011011001100100010100000110010011110011111001221221222221111112221121211121212221121212221122112211212111221212221111111111111111111111111111", "positions_angstrom": [[6.268, 5.495, 9.714], [6.033, 1.217, 6.286], [3.886, 8.082, 8.602], [7.485, 3.605, 14.992], [0.981, 1.851, 11.718], [1.37, 5.798, 15.711], [10.134, 0.62, 9.728], [8.842, 3.212, 8.959], [4.447, 2.524, 8.012], [1.002, 2.716, 5.249], [3.236, 0.342, 12.025], [6.784, 4.065, 10.294], [8.086, 0.843, 7.971], [1.644, 7.637, 9.822], [3.244, 1.565, 8.542], [6.092, 9.52, 7.818], [4.479, 5.41, 13.096], [9.304, 9.105, 8.02], [6.905, 5.936, 6.014], [1.547, 9.244, 5.853], [5.449, 5.414, 8.265], [9.769, 4.477, 8.481], [0.288, 3.91, 7.381], [2.596, 6.413, 5.976], [8.925, 5.656, 12.256], [10.462, 9.365, 5.573], [7.933, 9.834, 10.152], [6.982, 0.121, 6.988], [7.686, 0.296, 15.46], [5.11, 6.051, 10.664], [2.14, 1.703, 5.864], [6.488, 3.509, 13.711], [9.02, 6.311, 10.752], [4.805, 9.402, 8.789], [7.857, 9.764, 5.92], [8.853, 2.348, 11.333], [5.737, 7.748, 12.728], [8.753, 5.523, 7.791], [1.642, 5.239, 5.378], [2.623, 1.754, 11.591], [5.622, 3.816, 6.113], [9.032, 7.354, 5.957], [8.516, 5.862, 6.227], [10.084, 8.924, 12.157], [4.952, 2.414, 6.462], [10.062, 1.256, 11.254], [9.152, 8.893, 6.385], [4.192, 6.049, 5.956], [2.104, 0.169, 5.312], [2.278, 7.878, 5.271], [9.487, 4.816, 5.366], [2.849, 2.009, 10.007], [3.422, 7.595, 11.824], [5.515, 5.344, 6.629], [2.284, 7.912, 8.353], [5.346, 9.693, 10.291], [2.138, 6.531, 7.531], [2.01, 1.713, 7.5], [8.918, 10.349, 8.974], [1.852, 7.573, 11.445], [4.757, 6.659, 12.108], [7.795, 2.814, 10.153], [3.814, 0.082, 8.38], [1.738, 9.137, 7.456], [10.073, 5.381, 9.849], [9.661, 10.49, 12.233], [7.588, 6.445, 9.965], [6.484, 0.172, 12.342], [6.648, 0.109, 10.765], [0.465, 4.179, 5.791], [3.65, 2.209, 5.514], [9.488, 7.87, 11.088], [7.264, 10.115, 23.685], [2.016, 3.104, 23.702], [6.414, 8.325, 18.953], [2.016, 10.108, 23.69], [4.46, 6.6, 23.751], [1.102, 10.029, 17.961], [5.888, 3.104, 22.211], [9.704, 3.107, 23.748], [7.264, 3.111, 23.678], [0.643, 10.109, 22.218], [9.705, 6.611, 23.742], [6.708, 1.591, 10.078], [2.073, 3.056, 16.832], [5.568, 9.9, 20.114], [5.056, 4.526, 17.78], [3.67, 8.759, 16.374], [6.759, 3.1, 18.315], [2.016, 6.611, 23.701], [4.46, 3.098, 23.746], [0.646, 3.11, 22.227], [4.48, 4.947, 19.638], [4.59, 1.445, 14.71], [10.029, 4.858, 21.933], [3.209, 4.929, 16.727], [2.052, 8.356, 21.738], [10.33, 6.543, 20.285], [2.856, 9.4, 18.623], [2.975, 1.92, 19.295], [7.3, 8.358, 21.733], [9.443, 4.817, 19.657], [10.027, 8.36, 21.927], [5.244, 9.408, 15.197], [2.055, 4.861, 21.745], [8.558, 8.359, 23.315], [3.308, 1.351, 23.324], [4.237, 0.329, 18.998], [3.055, 0.445, 16.704], [7.302, 4.866, 21.729], [9.179, 1.153, 19.628], [4.459, 10.101, 23.749], [1.503, 8.664, 16.333], [9.705, 10.109, 23.741], [8.555, 1.359, 23.312], [7.299, 1.359, 21.727], [0.42, 3.425, 20.025], [10.417, 0.113, 16.125], [10.028, 1.362, 21.928], [4.772, 1.352, 21.927], [8.15, 9.86, 19.368], [2.663, 4.71, 18.746], [4.778, 4.855, 21.936], [3.308, 8.35, 23.324], [5.618, 3.358, 20.04], [5.846, 0.646, 16.092], [8.556, 4.858, 23.316], [1.071, 9.702, 14.606], [5.89, 10.104, 22.216], [8.342, 2.989, 19.811], [5.446, 1.531, 17.924], [8.943, 2.802, 14.948], [2.052, 1.363, 21.739], [4.776, 8.352, 21.933], [8.286, 1.585, 17.789], [7.265, 6.61, 23.695], [6.694, 2.822, 16.194], [0.646, 6.609, 22.224], [5.894, 6.605, 22.221], [3.311, 4.852, 23.329], [9.503, 8.353, 19.873], [3.736, 3.781, 15.136], [0.166, 8.267, 18.275], [6.478, 7.288, 17.082], [1.691, 1.136, 14.423], [2.896, 1.861, 15.494], [4.689, 9.648, 13.047], [10.156, 6.002, 13.934], [2.906, 8.984, 14.395], [7.857, 4.812, 18.151], [0.357, 1.449, 18.376], [7.859, 5.16, 15.358], [7.876, 6.276, 16.966], [10.078, 8.439, 13.734], [4.642, 3.674, 13.544], [3.434, 2.904, 12.408], [5.481, 6.699, 19.91], [8.157, 7.236, 18.874], [1.683, 2.904, 18.687], [0.188, 10.102, 20.043], [1.106, 6.436, 12.343], [9.454, 7.044, 16.076], [1.209, 9.014, 11.939], [5.28, 9.535, 17.629], [3.618, 6.861, 16.838], [0.472, 6.779, 17.008], [8.978, 1.301, 16.085], [10.44, 5.359, 17.989]]}, "structure_after_r2SCAN": {"cell_angstrom": [10.5, 10.5, 29.0], "elements": "Si O O Si O O O O O O O O O O Si O O O O Si O Si O Si O O O Si O O Si O Si Si O O O O O Si O O Si Si Si Si Si O O O O O O Si Si O O O Si Si Si Si O O O O O O Si Si O O O O Hf O O Hf Hf O O Hf O O O O O Hf Hf O O Hf Hf O O Hf O O O O O Hf O O O Hf Hf Hf O O Hf O O O Hf O O O O O O O O Hf O Hf Hf Hf Hf O O O O O O O O Hf Hf Hf Hf O O O O Ti Ce Ce O O O O Ti O Ti O O O Ti O O O O O O Ti Ti O", "tags": "100111110011010010000000101011011001100100010100000110010011110011111001221221222221111112221121211121212221121212221122112211212111221212221111111111111111111111111111", "positions_angstrom": [[6.221, 5.477, 9.721], [6.033, 1.217, 6.286], [3.886, 8.082, 8.602], [7.15, 3.593, 15.006], [0.916, 1.888, 11.654], [0.876, 5.788, 15.486], [10.108, 0.59, 9.732], [8.842, 3.215, 8.975], [4.447, 2.524, 8.012], [1.002, 2.716, 5.249], [3.137, 0.29, 11.956], [6.769, 4.059, 10.287], [8.086, 0.843, 7.971], [1.614, 7.646, 9.805], [3.244, 1.565, 8.542], [6.092, 9.52, 7.818], [4.345, 5.371, 13.129], [9.304, 9.105, 8.02], [6.905, 5.936, 6.014], [1.547, 9.244, 5.853], [5.449, 5.414, 8.265], [9.769, 4.477, 8.481], [0.288, 3.91, 7.381], [2.596, 6.413, 5.976], [8.79, 5.63, 12.155], [10.462, 9.365, 5.573], [7.902, 9.849, 10.169], [6.982, 0.121, 6.988], [7.447, 0.352, 15.402], [5.066, 5.986, 10.7], [2.14, 1.703, 5.864], [6.301, 3.39, 13.631], [8.952, 6.311, 10.672], [4.805, 9.402, 8.789], [7.857, 9.764, 5.92], [8.802, 2.324, 11.341], [5.656, 7.691, 12.756], [8.753, 5.523, 7.791], [1.642, 5.239, 5.378], [2.546, 1.713, 11.549], [5.622, 3.816, 6.113], [9.032, 7.354, 5.957], [8.516, 5.862, 6.227], [9.988, 8.887, 12.09], [4.952, 2.414, 6.462], [10.014, 1.242, 11.241], [9.152, 8.893, 6.385], [4.192, 6.049, 5.956], [2.104, 0.169, 5.312], [2.278, 7.878, 5.271], [9.487, 4.816, 5.366], [2.825, 2.028, 9.988], [3.345, 7.538, 11.831], [5.515, 5.344, 6.629], [2.284, 7.912, 8.353], [5.326, 9.669, 10.296], [2.138, 6.531, 7.531], [2.01, 1.713, 7.5], [8.887, 10.335, 8.977], [1.786, 7.535, 11.425], [4.68, 6.6, 12.133], [7.766, 2.803, 10.146], [3.814, 0.082, 8.38], [1.738, 9.137, 7.456], [10.057, 5.398, 9.832], [9.644, 10.472, 12.238], [7.522, 6.458, 9.901], [6.389, 0.163, 12.36], [6.601, 0.108, 10.788], [0.465, 4.179, 5.791], [3.65, 2.209, 5.514], [9.419, 7.862, 10.992], [6.691, 10.126, 23.546], [1.443, 3.115, 23.563], [5.995, 8.309, 18.928], [1.444, 10.119, 23.551], [3.887, 6.612, 23.612], [0.738, 10.136, 17.781], [5.316, 3.115, 22.071], [9.131, 3.118, 23.609], [6.691, 3.122, 23.539], [0.071, 10.12, 22.079], [9.132, 6.622, 23.603], [6.674, 1.582, 10.076], [1.55, 2.982, 16.642], [5.054, 9.908, 20.01], [4.575, 4.584, 17.707], [3.312, 8.674, 16.318], [6.203, 3.119, 18.214], [1.443, 6.622, 23.561], [3.887, 3.11, 23.607], [0.073, 3.121, 22.088], [3.935, 4.955, 19.575], [4.32, 1.421, 14.72], [9.456, 4.869, 21.794], [2.785, 4.811, 16.669], [1.48, 8.367, 21.599], [9.928, 6.54, 20.117], [2.489, 9.244, 18.363], [1.895, 1.317, 18.875], [6.728, 8.369, 21.594], [8.952, 4.858, 19.464], [9.454, 8.371, 21.788], [4.969, 9.436, 15.202], [1.482, 4.872, 21.606], [7.986, 8.37, 23.176], [2.735, 1.362, 23.184], [3.735, 0.265, 18.848], [2.495, 0.302, 16.459], [6.729, 4.877, 21.59], [8.509, 1.112, 19.506], [3.886, 10.112, 23.61], [1.13, 8.587, 16.194], [9.132, 10.12, 23.602], [7.982, 1.37, 23.173], [6.726, 1.37, 21.588], [-0.128, 3.379, 19.834], [10.154, 0.095, 15.954], [9.455, 1.373, 21.789], [4.2, 1.363, 21.788], [7.618, 9.723, 19.291], [2.198, 4.409, 18.669], [4.205, 4.866, 21.796], [2.735, 8.362, 23.185], [5.024, 3.348, 19.928], [5.612, 0.64, 16.134], [7.983, 4.869, 23.176], [0.881, 9.7, 14.484], [5.317, 10.116, 22.077], [7.811, 3.003, 19.636], [4.712, 1.644, 17.777], [8.624, 2.848, 15.175], [1.479, 1.374, 21.6], [4.203, 8.363, 21.794], [7.403, 1.354, 17.742], [6.693, 6.621, 23.555], [6.205, 2.892, 16.13], [0.074, 6.62, 22.084], [5.322, 6.616, 22.082], [2.738, 4.863, 23.19], [9.118, 8.345, 19.692], [3.372, 3.758, 15.076], [-0.233, 8.346, 18.106], [6.018, 7.318, 17.045], [1.464, 1.136, 14.179], [2.585, 1.806, 15.353], [4.589, 9.598, 13.053], [10.0, 5.996, 13.825], [2.688, 8.907, 14.326], [7.394, 4.79, 17.988], [-0.565, 1.51, 17.984], [7.386, 5.181, 15.296], [7.427, 6.297, 16.852], [9.913, 8.355, 13.643], [4.455, 3.621, 13.57], [3.32, 2.869, 12.391], [4.984, 6.69, 19.827], [7.739, 7.146, 18.812], [1.013, 2.806, 18.442], [-0.358, 10.204, 19.861], [0.996, 6.39, 12.267], [9.033, 7.066, 15.985], [1.121, 8.961, 11.932], [4.904, 9.584, 17.577], [3.059, 6.753, 16.775], [0.059, 6.859, 16.868], [8.713, 1.285, 16.198], [10.06, 5.388, 17.842]]}, "run_times": ["melt and quench of 2 cells with the learned potential PET-MAD, 64 runs (168 atoms): 2,931 to 5,860 s each on 4 vCPUs (AMD EPYC).", "r²SCAN relaxation, 128 runs (168 atoms): 215 to 11,271 s each on 16 vCPUs (AMD EPYC, Intel Xeon).", "HSE06 single point, 4 runs (168 atoms): 455 to 694 s each on 16 vCPUs (AMD EPYC)."]}